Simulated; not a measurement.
{"formula": "Ca11Fe2N10", "space_group": "Cm", "property": "magnetic ordering temperature, exchange couplings and magnons", "method": {"name": "r²SCAN fit to collinear orders' energies, with a classical Monte Carlo", "program": "The DFT code and UppASD 6.0.2", "known_error": "On insulators in our tests, it came within a quarter of the measured ordering temperature for 8 of 17, and was mostly too high."}, "notes": ["These values belong to the calculated collinear order, which may well not be the real one, and another order would have others.", "The couplings are from the energies of collinear orders, with the relaxed crystal held. 21 runs were made, in cells of up to 46 atoms. The k-meshes have 24 to 50 points.", "The Curie–Weiss temperature is much rougher than an ordering temperature, and can have the wrong sign where couplings compete.", "A coupling's neighbours are the number of such pairs that an atom of its first site has, on average.", "With the same couplings, quantum spins S would have mean-field and Curie–Weiss temperatures (S + 1)/S times as large as these classical ones.", "For Cr, Mn, Fe and Ni, r²SCAN's couplings are about 1.2 to 2.2 times too strong (judging by Alaei et al., arXiv:2504.15764). Classical spins order too low, which partly hides that in the temperature.", "An element's sites are numbered as they come in the structure.", "The remaining notes are on the crystal's structure and ground state.", "r²SCAN can choose the wrong magnetic order, or give one to a crystal that really has none."], "caution": "The crystal's structure or ground state is in some doubt; see the notes after the results.", "values": {"curie_temperature_K": 9.3, "mean_field_temperature_K": 13, "curie_weiss_temperature_K": 6.0, "model_keeps_the_order": true, "magnon_bandwidth_meV": 5.0, "mean_spins_with_what_they_induce_μB": {"Fe1": 2.0, "Fe2": 2.0}, "chief_couplings": [{"pair": "Fe1–Fe1", "distance_Å": 6.07, "neighbours": 4, "spins": "parallel", "J_meV": 0.38}, {"pair": "Fe1–Fe1", "distance_Å": 6.3, "neighbours": 2, "spins": "parallel", "J_meV": 0.6}, {"pair": "Fe2–Fe2", "distance_Å": 6.07, "neighbours": 4, "spins": "parallel", "J_meV": 0.31}, {"pair": "Fe2–Fe2", "distance_Å": 6.3, "neighbours": 2, "spins": "parallel", "J_meV": 0.38}, {"pair": "Fe1–Fe2", "distance_Å": 6.1, "neighbours": 1, "spins": "opposed", "J_meV": -0.36}, {"pair": "Fe1–Fe2", "distance_Å": 6.23, "neighbours": 1, "spins": "opposed", "J_meV": -0.34}, {"pair": "Fe1–Fe2", "distance_Å": 8.17, "neighbours": 1, "spins": "opposed", "J_meV": -0.04}, {"pair": "Fe1–Fe2", "distance_Å": 8.31, "neighbours": 2, "spins": "opposed", "J_meV": -0.06}, {"pair": "Fe1–Fe2", "distance_Å": 8.66, "neighbours": 2, "spins": "opposed", "J_meV": 0.03}, {"pair": "Fe1–Fe2", "distance_Å": 8.79, "neighbours": 1, "spins": "opposed", "J_meV": -0.02}]}, "structure": {"cell": {"a": 6.299, "b": 10.379, "c": 12.311, "beta": 94.23}, "sites": [["Ca", "2a", 0, 0, 0], ["Ca", "2a", 0.201, 0, 0.3651], ["Ca", "2a", 0.4272, 0, 0.6211], ["Ca", "4b", 0.0271, 0.1933, 0.6135], ["Ca", "4b", 0.1055, 0.3048, 0.3818], ["Ca", "4b", 0.4068, 0.2082, 0.8672], ["Ca", "4b", 0.4541, 0.1994, 0.1214], ["Fe", "2a", 0.7825, 0, 0.2432], ["Fe", "2a", 0.8398, 0, 0.7507], ["N", "2a", 0.1048, 0, 0.7295], ["N", "2a", 0.5129, 0, 0.2537], ["N", "4b", 0.1619, 0.1978, 0.9972], ["N", "4b", 0.2025, 0.3567, 0.7342], ["N", "4b", 0.3157, 0.1661, 0.4969], ["N", "4b", 0.4138, 0.3578, 0.2673]], "relaxed_in": "r²SCAN", "starting_structure": "a calculated one from the Alexandria database"}, "ground_state": {"method": "r²SCAN", "program": "dft", "energy_above_hull_meV_per_atom": 38, "magnetic_order": "ferrimagnetic", "kind_of_order_is_decided_in_this_method": false}, "notes_on_the_results": {"notes": ["They are fitted to E = −Σ J e·e over pairs of unit vectors, so a positive J favours parallel spins. There are 10 couplings, out to 8.8 Å, which take in those of longer bonds. The fit has no separate term for one bond within that reach. The fit misses the energies by 0.00 meV per spin, where those energies span 2.4 meV per spin.", "All of one atom's couplings add up to: Fe1 +3.55, Fe2 +2.82 meV. In such a sum each counts as positive where it favours this order. In the model, parallel spins lie 0.81 meV per spin above this order, with the structure held.", "In the model this order is stable against every small turn, so no spiral, canting or other order lies lower.", "The magnons are from linear spin-wave theory without anisotropy, and long waves travel at 1.0 km/s in the fastest direction and 0.73 in the slowest.", "The remaining notes are on the crystal's structure and ground state.", "Learned potentials relaxed some other structures of this formula and put them higher, and DFT didn't calculate them, so one may still be lower.", "The magnetic order is undecided, since the lowest states are too close to rank with confidence. Its opposed Fe moments are equal, as in an antiferromagnet, and it counts as ferrimagnetic only because no symmetry relates their sites.", "The gap depends on the order: in r²SCAN and on the same k-points, another state, with a net moment of 4.0 μB per formula unit, has a gap that is 0.06 eV narrower.", "Without a U, the gap in r²SCAN of a compound with moments on an open d shell can be several times too narrow."]}, "run_times": {"this_property": ["r²SCAN single point, 21 runs (spin-polarised): from 25 s (23 atoms, 50 k-points) to 92 s (46 atoms, 36 k-points) on 16 vCPUs (AMD EPYC), summing to 17 min.", "UppASD, classical Heisenberg Monte Carlo temperature scan with the model's ground state and spin waves (2 spins and 14 couplings per cell, supercells of some thousands of spins): 23 s on 16 vCPUs (AMD EPYC).", "Together these used 4.6 vCPU-hours."]}}